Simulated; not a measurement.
{"formula": "Cu6AuZn12", "space_group": "R-3", "property": "relaxed structure and formation energy", "method": {"name": "r²SCAN", "program": "dft", "known_error": "On alloys and other crystals with few anions or none in our tests, it missed measured formation enthalpies by 0.05 eV per atom and volumes by 1.5% on average. Its competing phases and elements may have used any of our builds. Put on one zero, their energies agreed within 0.13 meV per atom in nine of ten, but about one magnetic run in fifty ended in another state."}, "notes": ["A learned potential took the relaxation's first steps, and DFT finished it. No distortion of lower symmetry was looked for, except any that an order of spins or orbitals brings, so the crystal may be unstable against one.", "The values with spin–orbit coupling rest on a further run, with no atom moved. All the others leave it out.", "The hull is built from a list of measured and predicted phases of these elements, in the same method. Most of those were relaxed by a learned potential and then loosely by DFT, which in a few left the potential's cell as it was.", "In our tests the cohesive energies of 22 transition metals missed by 0.4 eV per atom on average, and a compound carries its elements' errors in proportion.", "The states at the Fermi level are averaged over about 0.1 eV.", "A label such as Zn1 counts that element's sites, in the structure's order.", "The formation energy is relative to fcc Cu, fcc Au and hcp Zn.", "Our list of phases has no other structure of this formula, so none was compared."], "structure": {"cell": {"a": 11.554, "c": 6.484}, "sites": [["Cu", "18f", 0.0337, 0.2787, 0.3289], ["Au", "3a", 0, 0, 0], ["Zn", "18f", 0.0132, 0.1435, 0.6601], ["Zn", "18f", 0.0633, 0.5597, 0.6713]], "relaxed_in": "r²SCAN", "before_relaxation": {"source": "a calculated one from the Alexandria database", "space_group": "R-3", "cell": {"a": 11.743, "c": 6.589}, "sites": [["Cu", "18f", 0.0336, 0.279, 0.3277], ["Au", "3a", 0, 0, 0], ["Zn", "18f", 0.0128, 0.1434, 0.66], ["Zn", "18f", 0.0633, 0.5597, 0.6717]]}}, "values": {"formation_energy_eV_per_atom": -0.088, "energy_above_hull_meV_per_atom": 49, "cohesive_energy_eV_per_atom": 2.43, "band_gap_eV": 0.0, "states_at_fermi_level_per_eV_per_atom": 0.23, "unenhanced_sommerfeld_coefficient_mJ_per_K2_per_mol_of_atoms": 0.54, "density_g_per_cm3": 9.06, "volume_Å3_per_atom": 13.15, "magnetic_order": "none", "formation_energy_with_spin_orbit_eV_per_atom": -0.091, "band_gap_with_spin_orbit_eV": 0.0, "states_at_fermi_level_with_spin_orbit_per_eV_per_atom": 0.23, "dimensions_of_bonding": 3, "is_polar": false, "nearest_neighbours_Å": {"Zn–Zn": 2.56, "Cu–Zn": 2.59, "Au–Zn": 2.72}, "neighbours": {"Cu": "9 Zn at 2.59 to 2.68 Å and 3 Cu (2 at 2.66 and 1 at 2.68 Å) [cuboctahedron]", "Au": "12 Zn at 2.72 Å [cuboctahedron]", "Zn1": "7 Zn at 2.56 to 2.76 Å, 4 Cu (1 at 2.59, 2 at 2.60 and 1 at 2.68 Å) and 1 Au at 2.72 Å [cuboctahedron]", "Zn2": "6 Zn at 2.56 to 2.76 Å, 5 Cu (3 at 2.61, 1 at 2.62 and 1 at 2.63 Å) and 1 Au at 2.72 Å [cuboctahedron]"}, "shortest_distances_of_other_pairs_Å": {"Cu–Au": 3.72}, "lowest_mixture_of_other_formulas": [{"formula": "Cu5Zn8", "space_group": "I-43m", "share_of_atoms": 0.821, "formation_energy_eV_per_atom": -0.126, "structure_is_from": "the Materials Project"}, {"formula": "AuZn3", "space_group": "Pm-3n", "share_of_atoms": 0.126, "formation_energy_eV_per_atom": -0.18, "structure_is_from": "the Materials Project"}, {"formula": "Au2Zn3", "space_group": "Cmcm", "share_of_atoms": 0.053, "formation_energy_eV_per_atom": -0.211, "structure_is_from": "Alexandria"}], "energy_above_that_mixture_meV_per_atom": 49}, "notes_on_the_results": {"notes": ["No lower state came from starting with parallel spins."]}, "run_times": {"relaxation_and_ground_state": ["The learned potential PET-MAD, first guess at the structure, which DFT may not use (19 atoms): 8 s on 4 vCPUs (AMD EPYC).", "r²SCAN single point, 2 runs (19 atoms): 25 s (54 k-points, spin-polarised) and 29 s (135 k-points, light settings) on 4 vCPUs (Intel Xeon).", "r²SCAN single point, 3 runs (19 atoms): from 22 s (135 k-points, spin-polarised, light settings) to 23 s (392 k-points) on 16 vCPUs (Intel Xeon), summing to 67 s.", "r²SCAN relaxation (19 atoms, 175 k-points, 4 steps): 25 s on 16 vCPUs (Intel Xeon).", "r²SCAN single point with band energies (19 atoms, 6×6×6 k-mesh, bands at 154 k-points): 56 s on 16 vCPUs (Intel Xeon).", "r²SCAN single point with density of states (19 atoms, 80 k-points, 640-point k-mesh for the density of states): 22 s on 16 vCPUs (Intel Xeon).", "r²SCAN+SOC single point with density of states (19 atoms, 80 k-points, 640-point k-mesh for the density of states): 2.2 min on 16 vCPUs (Intel Xeon).", "Together these used 84 vCPU-minutes."]}}